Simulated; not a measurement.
{"formula": "BaAg2O2", "space_group": "I4_1/amd", "property": "band gap under pressure", "method": {"name": "r²SCAN, from cells of slightly less and more volume with the shape and atoms relaxed, at 0 K", "program": "dft", "known_error": "In our tests of r²SCAN on nine mostly stiff crystals without moments, the gap's dE/d ln V was on average 1.0 eV from the measured one and its dE/dP 7 meV per GPa, though a soft crystal's error per GPa can be many times that."}, "notes": ["The remaining notes are on the crystal's structure and ground state.", "r²SCAN puts Cu's and Ag's filled d levels too high, so such a compound's gap is typically 0.8 to 1.5 eV too narrow, and can close."], "caution": "Some of these results are doubtful; see the notes after them.", "values": {"gap_slope_with_pressure_meV_per_GPa": 2.7, "gap_slope_with_log_volume_eV": -0.16, "least_direct_gap_slope_with_log_volume_eV": -0.16, "hydrostatic_bulk_modulus_GPa": 59.0}, "structure": {"origin_choice": 2, "cell": {"a": 5.856, "c": 10.812}, "sites": [["Ag", "8c", 0, 0, 1], ["Ba", "4b", 0, 0.25, 0.375], ["O", "8e", 0, 0.25, 0.1363]], "relaxed_in": "r²SCAN", "starting_structure": "a calculated one from the Open Quantum Materials Database"}, "ground_state": {"method": "r²SCAN", "program": "dft", "energy_above_hull_meV_per_atom": 17, "band_gap_eV": 2.17, "magnetic_order": "none"}, "notes_on_the_results": {"notes": ["With 2% less and more volume (steps of 0.02 in ln V), and the shape and atoms relaxed, the pressure changes by +1.24 and −1.12 GPa, which is a bulk modulus of 59.0 GPa. Each 1% of volume changes a by 0.53% and c by −0.05%.", "The r²SCAN gap changes by +2 meV when squeezed and by −5 meV when stretched, so dE/d ln V is −0.16 eV and dE/dP is 2.7 meV per GPa. The two sides differ, so that slope is rough.", "The gap stays direct, so the least direct gap has nearly the same slope.", "A slope of under 1 eV in the volume is within the method's error, so even its sign is unsure.", "The remaining notes are on the crystal's structure and ground state.", "The crystal's relaxation began in space group C2/c with 10 atoms in the primitive cell, and ended within 0.03 Å of the higher symmetry of space group I4_1/amd."]}, "run_times": {"this_property": ["r²SCAN relaxation in a fixed cell, 7 runs (10 atoms, 200 k-points): from 9 s to 17 s (both of those: 1 step) on 16 vCPUs, summing to 83 s.", "r²SCAN single point with band energies, 3 runs (10 atoms, 60 k-points, bands at 73 k-points): 15 to 18 s each on 4 vCPUs (AMD EPYC), summing to 49 s.", "Together these used 25 vCPU-minutes."]}}